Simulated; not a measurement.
{"film": "amorphous In–Ga–Zn oxide (In:Ga:Zn = 10:1:1)", "defect": "one added H", "method": "Plane-wave PAW DFT in VASP 6.6.1, with the potentials In_d, Ga_d_GW, Zn, O and H, at 450 eV, in a periodic amorphous cell of about 72 metal atoms, made self-consistent at the one k-point (¼, ¼, ¼). Each run begins with a rough one in PBEsol, which in a charged cell gives a BRMIX warning, as it starts from neutral atoms. Every run is a single point at a structure that r²SCAN relaxed in our DFT code, in a cell that a learned potential had quenched. A defect's structure is a minimum from a search about one site. It needn't be the lowest there, nor its charge the stable one. The cell has one defect for about 100 O, and a uniform background cancels any charge. Its O are matched to the perfect film's by the least movement, which also names any vacant site, and a distance from the defect is from the nearest of that site and its H. r²SCAN and LAK are meta-GGAs, and HSE06 is a screened hybrid. A shift is a core electron's binding energy, as XPS sees it, less its element's mean in the perfect cell. An initial-state shift has no hole, and is that of the depth of r²SCAN's 1s level, for the metals too. A shift with the hole comes from the cost in total energy of taking an electron from one atom's O 1s, In 3d, Ga 2p or Zn 2p shell and out of the cell, while the valence electrons relax, without spin, and the atoms and the other core electrons are held. That cost less the 1s level's depth is set against its mean over eight O, or two atoms of that metal, drawn at random from the perfect cell, and the difference is added to the initial-state shift. A defect's cell is aligned with the perfect one on the levels of the half of the atoms that lie furthest from the defect. The atoms described are any hydroxyl's O, the nearest metal to any H on metal and, where electrons are trapped, the nearby metal or pair of metals whose spheres gain most s electrons in r²SCAN. Beside an H, those must also match the metals that hold the electrons in our DFT code. If that leaves no O or no metal, the most changed one is added, which is that within 4 Å whose 1s level the defect moves most, up or down. In, Ga and Zn count as bonded to O within 2.65, 2.35 and 2.5 Å, and to H within 2.45, 2.2 and 2.25, and H to O within 1.3.", "film's_making": "The film is modelled by 7 cubic, periodic and stoichiometric cells of 177 atoms, with no surface and no hydrogen of their own. A learned potential cooled each from a melt, at 30 K/ps from 1,900 to 700 K, at no pressure. Most compositions were cooled more slowly, but those like this one then tend to crystallise. 1 more of this film's cells was dropped for beginning to crystallise. r²SCAN relaxed the cells to zero pressure, though a cube keeps a shear stress of about 1 GPa, and aged them: it put a vacancy (neutral, and +2) or a proton at each O, or a hydride beside each metal atom, relaxed, undid that and relaxed again, and kept any form that was over 0.04 eV lower with no O–O or metal–metal bond. A wider search can still find lower ones. A sputtered or ALD film isn't made so, and its structure may differ.", "known_errors": "An initial-state shift can have the wrong sign beside a defect: in our first 450 or so defects, r²SCAN's hole added 0.4 to 1.0 eV at a hydroxyl, and took 0.3 to 1.0 eV from a metal with trapped electrons, 0.2 ± 0.1 from a hydride's metal and 0.1 ± 0.2 from an O beside a vacancy. Beside a charged defect that was alone, with no free carriers, the shifts would be roughly 0.2 eV higher for each positive charge and lower for each negative one, which can be 100% of them, and that isn't added. The few drawn atoms leave the zero of the shifts with a hole unsure by about 0.04 eV, or 8% of a shift of 0.5 eV. In five defects' cells, a cutoff of 600 eV or four k-points moved r²SCAN's shifts by at most 0.01 eV, or 2% of their mean size. Between gases, such shifts were within about 5% of those of PySCF with all electrons, though each metal had only two or three gases. No larger cell was tried, and no second code has repeated a film.", "lab_check": "Against hydroxyls' measured O 1s shifts in eight crystalline hydroxides and oxyhydroxides, r²SCAN's were 14% (0.16 eV) off on average, mostly too small, which passes our bar of 25%. LAK's and HSE06's were 12% off. In amorphous InGaZnO₄, ZnGa₂O₄ and ZnAl₂O₄, seven separations of O 1s from a metal's line, less the same in that metal's own oxide, were 92% (0.23 eV) off in r²SCAN, which misses that bar, though the sources themselves scatter by 0.1 to 0.3 eV. The shifts of metal–metal bonds in GaSe and InSe had the right sign and were 33% too small, but are too few for a test. No shift at a vacancy or a hydride was checked.", "series": "XPS shifts: added H atoms in amorphous In–Ga–Zn oxide (In:Ga:Zn = 10:1:1)", "cell": {"name": "cell 1, site 161, from a search for H on metal", "atoms_with_no_defect": "In60 Ga6 Zn6 O105", "side_Å": 13.34, "film's_density_g/cm³": 6.57}, "charge": "−1", "hydrogen_is": "a hydroxyl", "atoms_within_4_Å_of_the_defect_or_described_below,_by_their_numbers_in_this_cell,_xyz_in_Å": "H 177: 0.00 0.00 0.00; O 96: 0.62 0.18 -0.75; In 7: -1.98 0.44 1.26; In 13: 0.70 -0.31 2.37; In 52: -0.67 0.44 -2.44; In 19: 2.18 -1.32 -0.91; O 94: 2.36 -0.79 1.18; O 115: -1.19 -1.57 -2.13; In 3: 1.84 2.18 -0.63; O 154: 0.18 2.61 -1.83; O 153: 1.30 -3.10 0.13; O 102: -3.39 -0.81 0.24; O 93: 1.97 2.57 1.36; O 107: 3.18 0.66 -1.41; O 165: -0.42 -1.96 2.93; O 131: -0.15 1.41 3.26; O 135: -3.00 2.10 0.26; O 173: -2.44 1.51 -2.33; O 157: 1.67 -1.92 -2.98; In 22: -1.77 3.32 -1.26; In 35: -2.97 -2.26 -1.35", "about_this_form": ["This form is a minimum in r²SCAN, but not in HSE06. Relaxing it in HSE06 in our DFT code led to another structure, with a move of 1.0 Å and a formation energy about 0.1 eV lower. All values here, HSE06's included, are at r²SCAN's structure.", "In r²SCAN this form's highest filled level lies over the conduction edge or within 0.3 eV of it, so in a larger cell the band may take its electrons.", "Its H is bonded as at charge +1, and metals nearby trap the two further electrons. Except in Ga-rich films with no In, such forms nearly always lie over their site's form at +1 in HSE06, even with the Fermi level at the conduction edge.", "The film doesn't go back once this defect is undone, so its changes include a lasting rearrangement."], "atoms": [{"line": "O 1s of atom 96", "is": "a hydroxyl's O", "neighbours_(and_how_many_O_each_metal_has)": "In at 2.15 Å (5 O), In at 2.17 Å (6 O), In at 2.35 Å (5 O); H at 0.986 Å", "from_the_defect_Å": 0.99, "in_the_perfect_film": "In at 2.11 Å (5 O), In at 2.19 Å (6 O), In at 2.24 Å (5 O), In at 2.33 Å (6 O)", "moved_from_there_Å": 0.33, "initial-state_shift_in_r²SCAN_eV": 1.2, "of_which_the_change_from_the_perfect_film_eV": 1.07, "shift_with_the_hole_eV": {"r²SCAN": 1.56, "LAK": 1.6, "HSE06": 1.55}}, {"line": "In 3d of atom 7", "is": "a metal with a share of the trapped electrons", "neighbours": "O at 2.13, 2.14 and 2.19 Å; nearest metal In at 3.00 Å", "from_the_defect_Å": 2.39, "in_the_perfect_film": "O at 2.08, 2.13, 2.19, 2.20 and 2.21 Å; nearest metal In at 3.10 Å", "moved_from_there_Å": 0.63, "s_electrons_gained_in_r²SCAN": 0.22, "initial-state_shift_in_r²SCAN_eV": 0.42, "of_which_the_change_from_the_perfect_film_eV": 0.25, "shift_with_the_hole_eV": {"r²SCAN": -0.22, "LAK": -0.24, "HSE06": -0.3}}], "other_atoms_within_4_Å": {"columns": "the atom (and its neighbours), its distance from the defect in Å, its initial-state shift in r²SCAN, and the change in that from the perfect film, in eV", "rows": ["In 13 (4 O, was 6 O) 2.49 0.25 0.48", "In 52 (5 O) 2.57 0.16 0.11", "In 19 (6 O) 2.70 0.21 0.24", "O 94 (In3) 2.76 0.06 0.22", "O 115 (In3) 2.90 0.04 0.06", "In 3 (5 O) 2.93 0.31 0.17", "O 154 (In4) 3.19 0.01 -0.17", "O 153 (In3Zn) 3.37 -0.06 0.16", "O 102 (In4) 3.49 0.07 -0.05", "O 93 (In2Zn, was In3Zn) 3.51 0.11 -0.15", "O 107 (In3Zn) 3.54 0.48 0.17", "O 165 (In2Zn, was In3) 3.55 -0.07 0.30", "O 131 (In3Ga, was In3) 3.56 0.04 0.08", "O 135 (In4, was In3) 3.67 0.15 0.16", "O 173 (In4) 3.70 0.17 -0.24", "O 157 (In4) 3.92 0.23 -0.03", "In 22 (6 O, was 5 O) 3.97 -0.14 -0.27", "In 35 (5 O) 3.97 0.26 0.01"]}, "initial-state_shifts_in_r²SCAN_of_the_cell's_104_O_other_than_a_hydroxyl's": {"mean_change_from_the_perfect_film_of_the_12_within_4_Å_eV": 0.04, "greatest_eV": {"here": 0.74, "at_the_same_sites_in_the_perfect_film": 0.81}, "number_over_+0.8_eV": {"here": 0, "at_the_same_sites_in_the_perfect_film": 1}}, "rough_addition_to_the_shifts_beside_the_defect_if_it_were_alone,_with_no_background_or_free_carriers,_as_a_point_charge_in_the_film's_calculated_static_permittivity_eV": -0.17, "mean_seconds_for_one_hole_on_16_vCPUs,_with_the_last_two_starting_from_r²SCAN's_orbitals": {"the start in PBEsol": 294, "r²SCAN": 496, "LAK": 604, "HSE06": 3186}, "run_times": ["r²SCAN ground state, with core levels and field gradients, in VASP, 2 runs (177 to 178 atoms): 617 to 693 s each on 16 vCPUs (AMD EPYC, Intel Xeon).", "single points with a core hole in r²SCAN, then LAK, then HSE06, in VASP, 2 runs (178 atoms): 4,507 to 4,656 s each on 16 vCPUs (AMD EPYC, Intel Xeon).", "LAK ground state, with core levels and field gradients, in VASP (178 atoms): 616 s on 16 vCPUs (AMD EPYC).", "HSE06 ground state, with core levels and field gradients, in VASP (178 atoms): 3,525 s on 16 vCPUs (AMD EPYC)."]}